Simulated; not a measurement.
{"material": "amorphous SiO₂/largely crystalline HfO₂ with an oxide layer of Mg, at 10.9×10¹⁴ cations/cm²", "family": "thinner and thicker dipole layers between amorphous silica and largely crystalline hafnia", "design": {"dopant": "Mg", "codopant": null, "share": 50, "cations": 12}, "added_cations_1e14_per_cm2": {"Mg": 10.88}, "method": "Learned potentials made this structure. NEP89 quenched the two films, and PET-MAD relaxed them, and then, with every mass set to 25 u, melted the middle of the stack at 5000 K, held it at 3200 K for 4.5 ps, cooled it to 1400 K in 9 ps and then to 100 K, and relaxed it. r²SCAN at 500 eV (PAW, Γ point, dipole correction) then relaxed it for up to 12 steps, towards 0.12 eV/Å. Atoms tagged 0 stayed where the potentials put them, and those tagged 2 moved as one body. The undoped stacks' and crystalline oxides' values were calculated beforehand in the DFT code, with the same PAW files. A threshold shift is the vacuum step of a blank, which is the same stack with a layer of HfO₂, less this stack's. The blank's layer has as many cations as this one. What HSE06 adds to the blank is taken from a blank with eight. No cell was tested for whether bonds still join the silica to the hafnia.", "check_against_measurements": "At this dose the method failed its check. With La, Al and Y, mean shifts from the blank were 0.37 V off, where predicting no shift gives 0.29, though the three came out in the measured order. From the stack with no layer, which wasn't the check's zero, they were 0.20 V off. The measured values were interpolated or scaled from other doses, and the other elements and quantities are unchecked at this one. Measured with Mg alone, in other stacks: −0.2 V (Ritzenthaler et al., ICICDT 2015) and −0.5 V (Sato et al., VLSI Symposium 2008), both at unknown doses.", "limits": "There is no silicon channel, gate metal or fixed charge, and the layer was put at the interface by hand. The potentials have no explicit long-range electrostatics. PET-MAD's energies favour large dipoles more than r²SCAN's do, so it probably exaggerates differences between layers. The slab's free faces can set its gap. The melt's height is fixed by an assumed volume for each oxide, which the added thickness mostly repeats.", "note": "This is one small glass. Its step scatters from glass to glass by 0.6 to 1.2 V, depending on the layer, so only the mean of many is a prediction. A state's shares are as the DFT code divides it among the atoms, and another division would give other shares.", "zero_of_the_shifts": "The blank only adds HfO₂ to HfO₂, which should shift nothing, yet its vacuum step lies 0.41 ± 0.05 V from that of the stack with no layer, for an unknown cause. So the zero of these shifts is unsure by about that much, and those from the blank were mostly more negative than the measured ones.", "threshold_shift_of_all_cells_V": {"mean": -0.498, "standard_error": 0.091, "cells": 128, "mean_from_the_stack_with_no_layer": -0.088}, "r2SCAN": {"vacuum_step_hafnia_less_silica_eV": -0.727, "slab_gap_eV": 4.292, "highest_filled_state_shares": {"O": 0.95, "Si": 0.0, "Hf": 0.05, "Mg": 0.0}, "lowest_empty_state_shares": {"O": 0.61, "Si": 0.07, "Hf": 0.13, "Mg": 0.2}, "threshold_shift_V": -1.021, "largest_force_left_eV_per_angstrom": 0.091, "dopants": {"Mg": {"effective_coordination_number": 4.22, "oxygen_bond_angstrom": 2.033, "share_of_its_oxygens_on_Si": 0.27, "share_of_its_oxygens_on_Hf": 0.79}}, "Si_O_Si_bridges": 42, "oxygens_on_one_Si": 12, "O_O_bonds": 0}, "structure_from_the_learned_potentials": {"cell_angstrom": [10.5, 10.5, 29.0], "elements": "O Si O O O Si Si Si Si O O Si O O O O Si O O O O O O Si O Si O O O O O Si O O O O Si O O Si O O Si O Si Si O O O Si Si Si Si O Si Si O Si O O O Si Si O O O O O O O O O O Hf O O O Hf Hf Hf O O O Hf O O O O Hf Hf Hf Hf O Hf Hf O O O O O Hf Hf O O O Hf Hf Hf O O O O O O O Hf O O O O O O O Hf O O Hf Hf Hf O O Hf O O O O Hf O O O O O O Hf Mg O Mg O O O O O Mg Mg Mg Mg Mg Mg Mg O Mg O O O Mg O O Mg", "tags": "100111011111110000011000110101110111101010111000010100011101000001110001222211122121211111112122112221212221222211121112211212122111221122112212111111111111111111111111", "positions_angstrom": [[6.517, 10.392, 11.08], [4.524, 10.298, 5.907], [1.972, 4.996, 6.453], [3.945, 0.037, 10.184], [2.074, 4.817, 10.752], [1.691, 4.588, 12.351], [3.104, 3.962, 7.024], [9.898, 6.549, 12.136], [7.43, 7.977, 12.424], [0.973, 8.65, 10.298], [8.356, 6.647, 12.627], [1.155, 8.981, 11.889], [4.635, 0.541, 12.787], [7.206, 4.189, 10.82], [4.598, 0.019, 7.545], [3.506, 0.895, 5.244], [0.924, 6.164, 6.918], [7.426, 4.479, 6.3], [9.435, 8.549, 8.617], [2.748, 5.498, 13.143], [8.455, 9.145, 11.915], [1.912, 10.171, 6.849], [0.801, 6.593, 8.488], [9.848, 1.529, 6.252], [0.318, 7.798, 12.709], [8.328, 6.109, 15.816], [3.828, 8.836, 5.683], [5.452, 2.13, 10.791], [4.62, 3.964, 6.356], [1.697, 3.045, 12.92], [4.212, 6.54, 9.963], [0.007, 7.639, 9.442], [3.237, 8.404, 8.202], [6.068, 3.566, 13.064], [8.845, 6.148, 17.351], [2.655, 8.784, 12.482], [5.105, 0.62, 11.24], [7.57, 10.186, 7.5], [8.558, 4.627, 15.224], [2.565, 8.672, 6.727], [8.577, 1.406, 12.144], [9.697, 3.078, 6.658], [5.857, 3.532, 11.461], [6.138, 7.58, 11.528], [5.653, 7.312, 9.997], [2.15, 1.126, 6.127], [9.974, 0.565, 7.565], [9.91, 5.659, 6.534], [6.497, 2.114, 6.888], [3.516, 5.069, 10.025], [7.138, 0.727, 6.317], [8.102, 0.132, 11.289], [8.919, 4.444, 7.006], [8.658, 4.427, 8.625], [4.135, 9.626, 8.83], [7.288, 4.884, 9.36], [5.449, 8.702, 9.234], [5.875, 7.74, 14.957], [6.092, 4.233, 8.502], [0.902, 0.045, 12.277], [2.488, 2.455, 7.023], [8.942, 10.105, 8.383], [6.124, 3.7, 6.959], [1.508, 7.546, 6.244], [8.492, 1.073, 5.472], [6.907, 6.458, 9.379], [8.799, 0.264, 9.84], [9.778, 6.693, 10.528], [3.309, 4.565, 8.489], [6.03, 0.002, 5.371], [0.724, 1.404, 5.394], [4.539, 4.419, 11.148], [3.41, 2.658, 21.938], [5.16, 3.775, 22.219], [10.413, 5.185, 21.737], [5.153, 5.146, 23.688], [3.13, 0.759, 14.893], [7.058, 10.427, 19.6], [6.92, 5.307, 19.621], [6.913, 1.192, 23.329], [6.91, 10.435, 21.747], [3.242, 4.155, 17.896], [1.659, 10.396, 23.701], [8.337, 2.621, 18.518], [6.907, 7.909, 21.93], [5.131, 4.306, 19.957], [10.298, 3.692, 18.157], [1.412, 6.292, 19.241], [0.249, 8.163, 15.86], [1.74, 2.76, 18.425], [5.063, 2.992, 18.088], [10.168, 3.512, 15.931], [3.398, 5.186, 21.738], [2.901, 5.629, 16.394], [8.663, 3.774, 22.222], [8.656, 5.148, 23.689], [5.085, 9.556, 19.857], [3.099, 9.588, 17.765], [8.665, 10.396, 23.699], [5.16, 10.396, 23.702], [5.157, 9.026, 22.229], [5.274, 0.474, 15.076], [3.407, 10.434, 21.745], [10.438, 8.39, 17.806], [10.412, 2.659, 21.94], [3.403, 6.437, 23.323], [1.66, 3.776, 22.226], [10.387, 5.204, 19.643], [10.412, 10.436, 21.741], [10.406, 7.91, 21.933], [5.164, 2.339, 23.749], [1.652, 7.589, 23.752], [8.786, 6.428, 19.912], [6.849, 4.066, 17.979], [3.611, 1.892, 19.043], [3.411, 1.189, 23.329], [1.288, 0.869, 18.764], [2.071, 7.455, 15.512], [7.184, 9.365, 17.928], [1.663, 2.338, 23.756], [5.158, 7.586, 23.751], [9.21, 7.266, 15.071], [8.936, 2.053, 16.746], [6.905, 6.439, 23.318], [1.704, 9.189, 20.122], [6.903, 5.185, 21.733], [3.195, 10.479, 19.542], [8.658, 9.027, 22.225], [10.412, 1.188, 23.329], [9.743, 2.338, 14.322], [1.439, 2.322, 16.392], [8.426, 7.831, 18.502], [6.914, 2.66, 21.935], [8.653, 7.589, 23.75], [8.666, 9.106, 20.102], [3.647, 6.826, 17.915], [1.656, 9.027, 22.226], [3.406, 7.91, 21.939], [5.069, 1.823, 16.468], [6.444, 1.711, 18.921], [1.657, 5.147, 23.7], [8.661, 2.339, 23.756], [8.84, 1.016, 19.493], [10.406, 6.441, 23.323], [10.411, 10.297, 19.745], [4.677, 6.853, 14.343], [1.908, 0.322, 16.488], [7.136, 0.953, 14.664], [6.785, 6.677, 15.788], [5.31, 9.014, 15.826], [8.557, 3.924, 20.1], [1.077, 4.964, 16.024], [2.877, 7.335, 13.703], [9.032, 0.71, 15.351], [7.774, 2.577, 13.692], [1.968, 7.986, 18.532], [3.239, 5.355, 19.625], [5.075, 8.322, 17.984], [2.759, 0.153, 13.101], [1.554, 3.852, 20.122], [4.643, 4.951, 13.678], [0.138, 5.157, 12.522], [6.783, 8.463, 13.82], [0.207, 10.08, 15.524], [2.692, 2.742, 14.899], [6.483, 7.031, 18.804], [3.86, 4.275, 15.304], [0.032, 1.765, 12.652]]}, "structure_after_r2SCAN": {"cell_angstrom": [10.5, 10.5, 29.0], "elements": "O Si O O O Si Si Si Si O O Si O O O O Si O O O O O O Si O Si O O O O O Si O O O O Si O O Si O O Si O Si Si O O O Si Si Si Si O Si Si O Si O O O Si Si O O O O O O O O O O Hf O O O Hf Hf Hf O O O Hf O O O O Hf Hf Hf Hf O Hf Hf O O O O O Hf Hf O O O Hf Hf Hf O O O O O O O Hf O O O O O O O Hf O O Hf Hf Hf O O Hf O O O O Hf O O O O O O Hf Mg O Mg O O O O O Mg Mg Mg Mg Mg Mg Mg O Mg O O O Mg O O Mg", "tags": "100111011111110000011000110101110111101010111000010100011101000001110001222211122121211111112122112221212221222211121112211212122111221122112212111111111111111111111111", "positions_angstrom": [[6.39, 10.36, 11.074], [4.524, 10.298, 5.907], [1.972, 4.996, 6.453], [3.865, 0.043, 10.153], [1.977, 4.772, 10.704], [1.506, 4.45, 12.272], [3.104, 3.962, 7.024], [9.736, 6.413, 12.05], [7.324, 7.906, 12.407], [0.921, 8.533, 10.361], [8.192, 6.533, 12.5], [0.964, 8.862, 11.96], [4.433, 0.543, 12.725], [7.138, 4.174, 10.836], [4.598, 0.019, 7.545], [3.506, 0.895, 5.244], [0.924, 6.164, 6.918], [7.426, 4.479, 6.3], [9.435, 8.549, 8.617], [2.507, 5.34, 13.146], [8.329, 9.1, 11.913], [1.912, 10.171, 6.849], [0.801, 6.593, 8.488], [9.848, 1.529, 6.252], [0.119, 7.643, 12.712], [7.935, 5.709, 15.771], [3.828, 8.836, 5.683], [5.387, 2.136, 10.783], [4.62, 3.964, 6.356], [1.474, 2.886, 12.77], [4.127, 6.551, 9.952], [-0.039, 7.595, 9.442], [3.237, 8.404, 8.202], [5.875, 3.55, 13.074], [8.408, 5.654, 17.315], [2.428, 8.712, 12.637], [5.01, 0.636, 11.217], [7.57, 10.186, 7.5], [8.063, 4.193, 15.177], [2.565, 8.672, 6.727], [8.38, 1.38, 12.131], [9.697, 3.078, 6.658], [5.764, 3.545, 11.466], [6.003, 7.593, 11.532], [5.581, 7.294, 9.998], [2.15, 1.126, 6.127], [9.974, 0.565, 7.565], [9.91, 5.659, 6.534], [6.497, 2.114, 6.888], [3.431, 5.076, 10.024], [7.138, 0.727, 6.317], [7.976, 0.089, 11.279], [8.919, 4.444, 7.006], [8.658, 4.427, 8.625], [4.135, 9.626, 8.83], [7.276, 4.874, 9.381], [5.433, 8.692, 9.224], [5.667, 7.618, 14.849], [6.092, 4.233, 8.502], [0.648, -0.066, 12.232], [2.488, 2.455, 7.023], [8.942, 10.105, 8.383], [6.124, 3.7, 6.959], [1.508, 7.546, 6.244], [8.492, 1.073, 5.472], [6.856, 6.443, 9.409], [8.722, 0.226, 9.845], [9.665, 6.62, 10.446], [3.309, 4.565, 8.489], [6.03, 0.002, 5.371], [0.724, 1.404, 5.394], [4.452, 4.419, 11.12], [2.832, 2.157, 21.955], [4.582, 3.273, 22.236], [9.836, 4.683, 21.754], [4.576, 4.644, 23.705], [2.774, 0.62, 14.754], [6.493, 9.937, 19.617], [6.424, 4.765, 19.664], [6.335, 0.69, 23.346], [6.333, 9.934, 21.764], [2.768, 3.727, 17.956], [1.081, 9.894, 23.718], [7.83, 2.093, 18.488], [6.33, 7.407, 21.946], [4.611, 3.795, 19.98], [9.799, 3.186, 18.194], [0.82, 5.744, 18.88], [-0.16, 7.813, 15.829], [1.274, 2.275, 18.515], [4.577, 2.559, 18.089], [9.727, 3.117, 16.022], [2.821, 4.684, 21.754], [2.389, 5.283, 16.586], [8.086, 3.272, 22.239], [8.079, 4.647, 23.706], [4.5, 9.048, 19.872], [2.285, 9.283, 17.722], [8.088, 9.894, 23.716], [4.583, 9.895, 23.719], [4.58, 8.525, 22.246], [4.947, 0.344, 14.899], [2.83, 9.933, 21.762], [9.844, 8.02, 17.737], [9.835, 2.157, 21.957], [2.826, 5.935, 23.34], [1.083, 3.274, 22.242], [9.862, 4.7, 19.63], [9.834, 9.935, 21.758], [9.829, 7.409, 21.95], [4.586, 1.837, 23.765], [1.075, 7.088, 23.769], [8.282, 5.932, 19.894], [6.382, 3.58, 17.998], [3.141, 1.363, 18.927], [2.834, 0.688, 23.346], [0.756, 0.593, 19.333], [1.684, 7.077, 15.605], [6.563, 8.81, 17.983], [1.085, 1.837, 23.773], [4.581, 7.085, 23.768], [8.954, 6.734, 15.017], [8.496, 1.563, 16.723], [6.328, 5.938, 23.335], [1.127, 8.636, 20.127], [6.325, 4.683, 21.75], [2.574, 10.017, 19.558], [8.081, 8.525, 22.242], [9.835, 0.686, 23.346], [9.528, 2.051, 14.36], [1.02, 1.852, 16.508], [7.908, 7.331, 18.495], [6.337, 2.158, 21.952], [8.076, 7.087, 23.766], [8.092, 8.591, 20.109], [3.169, 6.49, 18.083], [1.079, 8.525, 22.243], [2.828, 7.408, 21.955], [4.625, 1.651, 16.325], [5.924, 1.19, 18.837], [1.079, 4.645, 23.716], [8.084, 1.838, 23.772], [8.277, 0.495, 19.487], [9.829, 5.939, 23.339], [9.842, 9.806, 19.799], [4.534, 6.752, 14.12], [1.554, -0.064, 16.193], [6.803, 0.837, 14.54], [6.479, 6.507, 15.76], [4.986, 8.915, 15.577], [8.042, 3.402, 20.102], [0.692, 4.452, 15.961], [2.638, 7.168, 13.797], [8.675, 0.385, 15.175], [7.522, 2.571, 13.806], [1.375, 7.57, 18.501], [2.697, 4.889, 19.677], [4.68, 7.776, 18.22], [2.522, 0.176, 12.914], [1.062, 3.478, 20.147], [4.372, 4.813, 13.762], [-0.058, 5.001, 12.39], [6.767, 8.315, 13.864], [-0.195, 9.694, 15.372], [2.325, 2.569, 15.069], [6.009, 6.459, 18.817], [3.488, 4.179, 15.386], [-0.195, 1.681, 12.618]]}, "run_times": ["melt and quench of 2 cells with the learned potential PET-MAD, 64 runs (168 atoms): 2,048 to 5,435 s each on 4 vCPUs (AMD EPYC, Intel Xeon).", "r²SCAN relaxation, 128 runs (168 atoms): 111 to 1,016 s each on 16 vCPUs (AMD EPYC, Intel Xeon).", "HSE06 single point, 4 runs (168 atoms): 385 to 671 s each on 16 vCPUs (AMD EPYC, Intel Xeon)."]}